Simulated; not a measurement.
{"formula": "Ba3Bi2", "space_group": "I-42d", "property": "relaxed structure and formation energy", "method": {"name": "r²SCAN+rVV10", "program": "our DFT code"}, "notes": ["A learned potential took the relaxation's first steps, and DFT finished it. No distortion of lower symmetry was looked for, except any that an order of spins or orbitals brings, so the crystal may be unstable against one.", "The values with spin–orbit coupling rest on a further run, with no atom moved. All the others leave it out. In our tests on six compounds, our DFT code and VASP differed by 0.01 eV per atom on average in the coupling's effect on the formation energy.", "The hull is built from a list of measured and predicted phases of these elements, in the same method. Most of those were relaxed by a learned potential and then loosely by DFT, which in a few left the potential's cell as it was.", "Without spin–orbit coupling, which lowers free atoms of Tl, Pb, Bi and Po, the cohesive energy is too high.", "A label such as Ba1 counts that element's sites, in the structure's order.", "The formation energy is relative to bcc Ba and rhombohedral Bi.", "Its band edges weren't searched for again with spin–orbit coupling, so its gap with that may be too wide. Its two gaps alone don't show whether spin–orbit coupling has inverted the bands.", "Without spin–orbit coupling, the gap in r²SCAN+rVV10 of a compound of Pb, Bi or Po can be far wider than the real one, as it is in PbTe and Bi₂Te₃."], "caution": "Some of these results are doubtful; see the notes after them.", "structure": {"cell": {"a": 10.65, "c": 31.948}, "sites": [["Ba", "16e", 0.0685, 0.1814, 0.0663], ["Ba", "16e", 0.0727, 0.1868, 0.3921], ["Ba", "16e", 0.0833, 0.1592, 0.7326], ["Bi", "8c", 0, 0, 0.1654], ["Bi", "8d", 0.3795, 0.25, 0.125], ["Bi", "16e", 0.1405, 0.243, 0.2885]], "relaxed_in": "r²SCAN+rVV10", "before_relaxation": {"source": "a guess, made by putting other elements into another crystal's structure, and relaxing or resizing it with learned potentials", "space_group": "I-42d", "cell": {"a": 10.699, "c": 32.187}, "sites": [["Ba", "16e", 0.0694, 0.1812, 0.0662], ["Ba", "16e", 0.0731, 0.1863, 0.3924], ["Ba", "16e", 0.0826, 0.1603, 0.7326], ["Bi", "8c", 0, 0, 0.1657], ["Bi", "8d", 0.3787, 0.25, 0.125], ["Bi", "16e", 0.1384, 0.2427, 0.2888]]}}, "values": {"formation_energy_eV_per_atom": -1.177, "energy_above_hull_meV_per_atom": 0, "cohesive_energy_eV_per_atom": 3.53, "band_gap_eV": 0.13, "density_g_per_cm3": 6.08, "volume_Å3_per_atom": 45.3, "magnetic_order": "none", "formation_energy_with_spin_orbit_eV_per_atom": -1.165, "band_gap_with_spin_orbit_eV": 0.08, "dimensions_of_bonding": 3, "is_polar": false, "nearest_neighbours_Å": {"Ba–Bi": 3.44}, "neighbours": {"Ba1": "6 Bi at 3.52 to 4.07 Å and 3 Ba (2 at 4.03 and 1 at 4.13 Å)", "Ba2": "5 Bi at 3.44 to 3.82 Å and 3 Ba (1 at 3.93, 1 at 4.27 and 1 at 4.33 Å)", "Ba3": "5 Bi at 3.55 to 3.78 Å and 4 Ba at 3.83 to 4.40 Å", "Bi1": "8 Ba (2 at 3.50, 2 at 3.52 and 4 at 3.78 Å)", "Bi2": "8 Ba at 3.55 to 3.88 Å", "Bi3": "8 Ba at 3.44 to 4.07 Å"}, "lowest_mixture_of_other_formulas": [{"formula": "Ba5Bi3", "space_group": "P6_3/mcm", "share_of_atoms": 0.533, "formation_energy_eV_per_atom": -1.155, "structure_is_from": "the Materials Project"}, {"formula": "Ba4Bi3", "space_group": "Pbam", "share_of_atoms": 0.467, "formation_energy_eV_per_atom": -1.189, "structure_is_by_analogy": true}], "energy_above_that_mixture_meV_per_atom": -6}, "notes_on_the_results": {"notes": ["The Ba₄Bi₃ in the mixture lies 22 meV per atom below a measured form, which is in space group I-43d (COD 4344123).", "Another structure of this formula, one built by analogy with a form of Mg₃Bi₂, in space group P-3m1, lies 22 meV per atom above the crystal.", "The relaxed crystal is itself among the listed phases, one built by analogy with a form of Ba₃P₂.", "No moments survive from a start with parallel spins.", "Whether the band gap is direct is left open, since the calculated cell is nearly 3 copies of a smaller one, whose bands it folds together."], "on_the_method": {"known_error": "On compounds with a large volume per atom in our tests, it missed measured formation enthalpies by 0.06 eV per atom and volumes by 1.7% on average. Its competing phases and elements may have used any of our builds. Put on one zero, their energies agreed within 0.13 meV per atom in nine of ten, but about one magnetic run in fifty ended in another state."}}, "run_times": {"relaxation_and_ground_state": ["The learned potential PET-MAD, first guess at the structure, which DFT may not use (40 atoms): 11 s on 4 vCPUs (Intel Xeon).", "Our DFT code, r²SCAN+rVV10 single point, 4 runs (40 atoms, 9 k-points): from 17 s (spin-polarised, light settings) to 31 s on 16 vCPUs, summing to 98 s.", "Our DFT code, r²SCAN+rVV10 relaxation, 2 runs (40 atoms): 28 s (16 k-points, 5 steps) and 33 s (32 k-points, 2 steps) on 16 vCPUs (AMD EPYC).", "Our DFT code, r²SCAN+rVV10 single point with band energies, 2 runs (40 atoms, 16 k-points): 22 s (bands at 3 k-points) and 67 s (bands at 31 k-points) on 16 vCPUs (AMD EPYC).", "Our DFT code, r²SCAN+rVV10+SOC single point with band energies (40 atoms, 9 k-points, bands at 7 k-points): 90 s on 16 vCPUs (AMD EPYC).", "Together these used 91 vCPU-minutes."]}}